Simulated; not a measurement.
{"material": "amorphous SiO₂/largely crystalline HfO₂ with an oxide layer of 75% Nb and 25% Be", "family": "dipole layers between amorphous silica and largely crystalline hafnia", "design": {"dopant": "Nb", "codopant": "Be", "share": 25}, "added_cations_1e14_per_cm2": {"Be": 1.81, "Nb": 5.44}, "method": "Learned potentials made this structure. NEP89 quenched the two films, and PET-MAD relaxed them, and then, with every mass set to 25 u, melted the middle of the stack at 5000 K, held it at 3200 K for 4.5 ps, cooled it to 1400 K in 9 ps and then to 100 K, and relaxed it. r²SCAN at 500 eV (PAW, Γ point, dipole correction) then relaxed it for up to 12 steps, towards 0.12 eV/Å. Atoms tagged 0 stayed where the potentials put them, and those tagged 2 moved as one body. The undoped stacks' and crystalline oxides' values were calculated beforehand in the DFT code, with the same PAW files. A threshold shift is the vacuum step of a blank, which is the same stack with a layer of HfO₂, less this stack's.", "check_against_measurements": "This method missed its check: for six elements, differences between mean shifts were 0.32 V off, where 0.25 was allowed and predicting no change gives 0.44. That supports a large change's direction, and not its size. The other quantities are unchecked. No measured shift was compared for Be. No measured shift was compared for Nb.", "limits": "There is no silicon channel, gate metal or fixed charge, and the layer was put at the interface by hand. The potentials have no explicit long-range electrostatics. PET-MAD's energies favour large dipoles more than r²SCAN's do, so it probably exaggerates differences between layers. The slab's free faces can set its gap. The melt's height is fixed by an assumed volume for each oxide, which the added thickness mostly repeats.", "note": "This is one small glass. Its step scatters from glass to glass by 0.6 to 1.2 V, depending on the layer, so only the mean of many is a prediction. A state's shares are as the DFT code divides it among the atoms, and another division would give other shares.", "zero_of_the_shifts": "The blank only adds HfO₂ to HfO₂, which should shift nothing, yet its vacuum step lies 0.26 ± 0.05 V from that of the stack with no layer, for an unknown cause. So the zero of these shifts is unsure by about that much, and those from the blank were mostly more negative than the measured ones. This layer's mean shift is negative from the blank and positive from the stack with no layer, so the calculation doesn't show which way it moves a threshold.", "threshold_shift_of_all_cells_V": {"mean": -0.161, "standard_error": 0.064, "cells": 128, "mean_from_the_stack_with_no_layer": 0.104}, "r2SCAN": {"vacuum_step_hafnia_less_silica_eV": -0.768, "slab_gap_eV": 2.625, "highest_filled_state_shares": {"O": 0.95, "Si": 0.0, "Hf": 0.05, "Nb": 0.0, "Be": 0.0}, "lowest_empty_state_shares": {"O": 0.31, "Si": 0.02, "Hf": 0.0, "Nb": 0.67, "Be": 0.0}, "threshold_shift_V": -0.238, "largest_force_left_eV_per_angstrom": 0.104, "dopants": {"Be": {"effective_coordination_number": 3.43, "oxygen_bond_angstrom": 1.581, "share_of_its_oxygens_on_Si": 0.14, "share_of_its_oxygens_on_Hf": 0.43}, "Nb": {"effective_coordination_number": 4.7, "oxygen_bond_angstrom": 1.922, "share_of_its_oxygens_on_Si": 0.33, "share_of_its_oxygens_on_Hf": 0.42}}, "Si_O_Si_bridges": 43, "oxygens_on_one_Si": 10, "O_O_bonds": 0}, "structure_from_the_learned_potentials": {"cell_angstrom": [10.5, 10.5, 29.0], "elements": "O Si O Si O O O O O O Si O Si O O O O Si O Si O O O Si O O Si O O O O Si Si Si O O Si O Si O O O O O O O Si Si Si O Si O Si Si O Si O O O O Si O Si Si O O O O O O Si O O Hf O O Hf Hf Hf Hf O Hf O O Hf O Hf Hf Hf Hf O Hf O O O Hf O O Hf Hf O O O O O O O O O O O Hf Hf O O O O O Hf O Hf Hf O Hf Hf O O O Hf O O O O O O O Hf O O O O O O O O O O Nb O O Nb O O Nb O O Nb O Be O O Be Nb Nb O O O O O", "tags": "0111001110100100101001000110011000001110001100011101000001111011111110112112122221121222211112211221122221221212112122212112111222211211111212111111111111111111111111111", "positions_angstrom": [[3.092, 1.121, 7.461], [9.922, 8.931, 11.266], [5.494, 5.87, 9.384], [7.245, 10.251, 10.458], [2.183, 6.984, 5.67], [3.866, 6.94, 7.71], [1.529, 2.296, 9.348], [10.024, 7.96, 9.993], [2.325, 1.363, 11.647], [9.058, 6.115, 8.379], [2.257, 10.311, 11.139], [5.565, 9.463, 7.303], [1.804, 0.98, 8.426], [0.501, 5.609, 10.305], [3.583, 2.873, 5.647], [0.832, 9.074, 6.308], [9.07, 2.467, 10.32], [8.568, 6.41, 6.869], [2.183, 10.3, 9.502], [7.041, 9.083, 7.864], [3.903, 4.361, 7.944], [8.769, 10.02, 10.975], [1.005, 6.893, 7.981], [4.42, 4.039, 6.43], [9.868, 6.897, 5.979], [6.18, 10.234, 11.657], [8.782, 0.984, 14.233], [9.535, 0.22, 5.3], [8.294, 2.97, 7.93], [7.282, 6.092, 13.93], [3.577, 9.68, 11.831], [8.001, 0.454, 5.833], [0.483, 0.132, 6.035], [3.167, 1.306, 5.856], [6.786, 10.088, 5.095], [8.024, 4.979, 6.246], [2.006, 5.522, 11.02], [7.762, 6.074, 11.026], [6.453, 5.23, 10.492], [7.524, 7.674, 7.11], [7.779, 2.079, 5.654], [0.487, 0.898, 7.482], [6.982, 8.996, 9.459], [1.991, 3.845, 13.604], [7.997, 10.326, 7.362], [5.934, 3.531, 6.636], [3.774, 6.914, 6.066], [7.763, 2.572, 9.415], [1.752, 2.685, 10.903], [0.864, 9.585, 11.573], [7.532, 3.424, 6.578], [5.261, 8.121, 12.932], [3.947, 5.738, 8.817], [5.308, 9.598, 5.706], [4.627, 8.132, 5.354], [0.841, 7.464, 6.458], [4.285, 0.281, 5.288], [7.032, 1.135, 9.625], [7.459, 1.891, 14.482], [0.458, 3.143, 11.738], [9.439, 2.714, 11.851], [4.343, 5.45, 5.602], [10.403, 6.619, 9.162], [5.0, 9.738, 12.65], [6.808, 3.734, 10.016], [2.082, 6.242, 12.447], [2.645, 4.018, 10.954], [2.978, 6.258, 9.969], [8.567, 3.945, 12.489], [1.712, 0.873, 5.223], [9.57, 8.751, 14.212], [9.24, 1.411, 12.738], [3.595, 3.031, 21.898], [3.14, 6.508, 19.684], [2.715, 4.492, 15.925], [8.795, 8.277, 23.853], [6.257, 8.447, 18.043], [10.092, 3.026, 23.481], [2.181, 8.279, 22.38], [4.844, 3.027, 23.482], [6.316, 10.027, 22.091], [3.221, 8.302, 16.703], [8.402, 9.89, 14.22], [8.844, 6.526, 21.895], [1.095, 10.468, 18.846], [8.795, 1.279, 23.853], [10.092, 6.526, 23.481], [10.093, 10.026, 23.482], [7.429, 1.277, 22.377], [8.954, 2.892, 19.53], [2.39, 8.344, 20.335], [3.41, 3.098, 19.756], [4.051, 5.741, 14.24], [8.844, 10.025, 21.896], [3.546, 8.28, 23.856], [6.427, 1.28, 18.283], [3.023, 10.002, 15.443], [3.546, 4.783, 23.857], [2.18, 4.78, 22.381], [0.352, 6.981, 16.779], [7.651, 8.296, 20.228], [0.736, 4.777, 23.903], [3.546, 1.28, 23.855], [8.796, 4.778, 23.854], [1.067, 6.529, 22.092], [10.471, 3.516, 18.194], [8.846, 3.027, 21.894], [5.989, 8.276, 23.901], [7.593, 1.337, 20.2], [6.317, 3.026, 22.092], [10.348, 5.695, 13.528], [4.843, 10.026, 23.482], [8.5, 6.502, 19.575], [4.675, 7.858, 19.256], [5.988, 1.276, 23.904], [5.147, 0.037, 14.034], [1.066, 3.027, 22.094], [1.067, 10.029, 22.093], [7.43, 4.777, 22.377], [5.062, 2.268, 19.254], [2.179, 1.278, 22.381], [8.678, 10.053, 19.759], [10.097, 1.147, 19.665], [7.429, 8.277, 22.378], [3.91, 9.731, 19.895], [2.258, 4.771, 20.321], [2.995, 9.847, 18.171], [3.595, 10.028, 21.897], [4.843, 6.526, 23.481], [6.316, 6.526, 22.09], [3.595, 6.53, 21.897], [10.295, 9.076, 19.312], [9.505, 7.664, 15.373], [0.738, 8.277, 23.905], [7.83, 2.607, 17.972], [2.492, 1.115, 20.144], [4.364, 4.93, 16.932], [0.481, 9.554, 14.232], [8.003, 4.668, 20.165], [0.738, 1.276, 23.905], [7.289, 6.792, 18.065], [5.988, 4.776, 23.903], [0.954, 9.176, 16.888], [7.711, 10.008, 17.948], [2.014, 7.189, 15.374], [10.055, 6.39, 18.452], [4.309, 2.632, 13.9], [1.786, 5.504, 14.295], [5.276, 1.161, 16.427], [5.491, 5.185, 11.848], [8.729, 5.793, 12.75], [5.782, 3.875, 15.967], [0.443, 5.051, 15.936], [5.703, 2.294, 15.008], [2.215, 6.901, 17.943], [2.664, 3.121, 17.907], [5.436, 6.323, 13.321], [9.969, 1.25, 15.258], [4.655, 10.279, 15.533], [4.651, 6.793, 16.699], [5.159, 9.134, 16.489], [2.811, 2.746, 14.239], [1.179, 3.267, 16.824], [1.195, 0.177, 15.616], [4.344, 4.945, 18.926], [2.001, 1.989, 15.308], [9.439, 8.054, 12.639], [5.7, 10.12, 19.271], [0.892, 1.217, 17.301]]}, "structure_after_r2SCAN": {"cell_angstrom": [10.5, 10.5, 29.0], "elements": "O Si O Si O O O O O O Si O Si O O O O Si O Si O O O Si O O Si O O O O Si Si Si O O Si O Si O O O O O O O Si Si Si O Si O Si Si O Si O O O O Si O Si Si O O O O O O Si O O Hf O O Hf Hf Hf Hf O Hf O O Hf O Hf Hf Hf Hf O Hf O O O Hf O O Hf Hf O O O O O O O O O O O Hf Hf O O O O O Hf O Hf Hf O Hf Hf O O O Hf O O O O O O O Hf O O O O O O O O O O Nb O O Nb O O Nb O O Nb O Be O O Be Nb Nb O O O O O", "tags": "0111001110100100101001000110011000001110001100011101000001111011111110112112122221121222211112211221122221221212112122212112111222211211111212111111111111111111111111111", "positions_angstrom": [[3.092, 1.121, 7.461], [9.827, 8.896, 11.246], [5.492, 5.869, 9.383], [7.154, 10.224, 10.468], [2.183, 6.984, 5.67], [3.866, 6.94, 7.71], [1.517, 2.292, 9.337], [9.97, 7.976, 9.94], [2.212, 1.323, 11.648], [9.058, 6.115, 8.379], [2.161, 10.276, 11.132], [5.565, 9.463, 7.303], [1.804, 0.98, 8.426], [0.497, 5.62, 10.288], [3.583, 2.873, 5.647], [0.832, 9.074, 6.308], [8.983, 2.358, 10.353], [8.568, 6.41, 6.869], [2.134, 10.281, 9.492], [7.041, 9.083, 7.864], [3.903, 4.361, 7.944], [8.673, 10.001, 11.008], [1.005, 6.893, 7.981], [4.42, 4.039, 6.43], [9.868, 6.897, 5.979], [6.064, 10.177, 11.65], [8.626, 0.881, 14.243], [9.535, 0.22, 5.3], [8.294, 2.97, 7.93], [7.115, 5.959, 13.938], [3.467, 9.618, 11.818], [8.001, 0.454, 5.833], [0.483, 0.132, 6.035], [3.167, 1.306, 5.856], [6.786, 10.088, 5.095], [8.024, 4.979, 6.246], [1.989, 5.493, 11.011], [7.691, 6.01, 11.069], [6.394, 5.166, 10.504], [7.524, 7.674, 7.11], [7.779, 2.079, 5.654], [0.487, 0.898, 7.482], [6.95, 8.971, 9.453], [1.895, 3.714, 13.563], [7.997, 10.326, 7.362], [5.934, 3.531, 6.636], [3.774, 6.914, 6.066], [7.72, 2.525, 9.402], [1.688, 2.664, 10.903], [0.764, 9.559, 11.56], [7.532, 3.424, 6.578], [5.167, 7.986, 12.83], [3.947, 5.738, 8.817], [5.308, 9.598, 5.706], [4.627, 8.132, 5.354], [0.841, 7.464, 6.458], [4.285, 0.281, 5.288], [6.948, 1.102, 9.611], [7.26, 1.746, 14.405], [0.367, 3.141, 11.678], [9.37, 2.658, 11.876], [4.343, 5.45, 5.602], [10.397, 6.624, 9.155], [4.892, 9.607, 12.626], [6.767, 3.698, 9.97], [2.069, 6.17, 12.456], [2.6, 3.982, 10.95], [2.98, 6.233, 9.977], [8.458, 3.877, 12.485], [1.712, 0.873, 5.223], [9.399, 8.637, 14.155], [9.241, 1.388, 12.824], [3.225, 2.693, 21.906], [2.764, 6.206, 19.704], [2.505, 4.342, 15.908], [8.426, 7.94, 23.861], [5.898, 8.098, 18.106], [9.722, 2.689, 23.489], [1.811, 7.941, 22.388], [4.474, 2.689, 23.491], [5.946, 9.689, 22.099], [2.93, 8.041, 16.724], [8.242, 9.785, 14.135], [8.475, 6.188, 21.903], [0.765, 10.138, 18.819], [8.425, 0.942, 23.861], [9.722, 6.188, 23.489], [9.724, 9.688, 23.49], [7.059, 0.939, 22.385], [8.662, 2.565, 19.504], [2.006, 8.04, 20.344], [3.088, 2.795, 19.768], [3.937, 5.644, 14.257], [8.474, 9.688, 21.904], [3.176, 7.942, 23.864], [6.125, 0.971, 18.311], [2.806, 9.819, 15.487], [3.176, 4.446, 23.865], [1.81, 4.442, 22.389], [0.048, 6.747, 16.766], [7.29, 7.962, 20.225], [0.367, 4.439, 23.911], [3.176, 0.942, 23.864], [8.426, 4.441, 23.862], [0.697, 6.191, 22.1], [10.228, 3.238, 18.17], [8.476, 2.689, 21.903], [5.619, 7.938, 23.909], [7.268, 1.013, 20.194], [5.948, 2.689, 22.1], [10.284, 5.578, 13.448], [4.474, 9.688, 23.49], [8.156, 6.17, 19.562], [4.333, 7.557, 19.366], [5.618, 0.939, 23.912], [4.992, -0.186, 14.062], [0.697, 2.689, 22.102], [0.697, 9.691, 22.101], [7.06, 4.439, 22.386], [4.766, 2.06, 19.192], [1.809, 0.94, 22.39], [8.353, 9.709, 19.768], [9.777, 0.809, 19.632], [7.059, 7.94, 22.386], [3.563, 9.415, 19.928], [1.885, 4.447, 20.32], [2.679, 9.518, 18.189], [3.225, 9.69, 21.906], [4.473, 6.188, 23.489], [5.946, 6.189, 22.099], [3.226, 6.192, 21.905], [9.948, 8.732, 19.263], [9.282, 7.478, 15.242], [0.368, 7.94, 23.913], [7.577, 2.254, 17.95], [2.174, 0.802, 20.131], [4.106, 4.594, 17.06], [0.304, 9.434, 14.212], [7.71, 4.326, 20.137], [0.368, 0.938, 23.913], [6.895, 6.422, 18.105], [5.618, 4.438, 23.911], [0.635, 8.97, 16.861], [7.363, 9.655, 17.986], [1.768, 7.01, 15.364], [9.646, 6.095, 18.346], [4.111, 2.372, 13.906], [1.665, 5.363, 14.262], [5.079, 0.845, 16.428], [5.388, 5.049, 11.816], [8.612, 5.72, 12.798], [5.512, 3.551, 16.046], [0.207, 4.839, 15.906], [5.496, 2.013, 15.016], [1.828, 6.667, 17.957], [2.464, 2.981, 17.862], [5.301, 6.194, 13.292], [9.721, 1.082, 15.383], [4.451, 10.008, 15.562], [4.302, 6.484, 16.898], [4.883, 8.799, 16.474], [2.62, 2.567, 14.221], [0.936, 3.093, 16.795], [1.0, 0.011, 15.639], [4.04, 4.68, 19.057], [1.73, 1.842, 15.252], [9.328, 7.966, 12.573], [5.323, 9.841, 19.265], [0.781, 0.994, 17.335]]}, "run_times": ["melt and quench of 2 cells with the learned potential PET-MAD, 64 runs (169 atoms): 3,645 to 6,798 s each on 4 vCPUs (AMD EPYC).", "r²SCAN relaxation, 128 runs (169 atoms): 113 to 1,267 s each on 16 vCPUs (AMD EPYC, Intel Xeon).", "HSE06 single point, 4 runs (169 atoms): 490 to 841 s each on 16 vCPUs (AMD EPYC, Intel Xeon)."]}